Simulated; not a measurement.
{"formula": "C14H10O2", "space_group": "P-1", "property": "spin–orbit splittings at the band edges", "method": {"name": "r²SCAN with spin–orbit coupling", "program": "dft", "known_error": "In our tests on 11 semiconductors with no atom heavier than tellurium, r²SCAN's split-off energies were typically 5% under the measured ones (in Carrier and Wei, arXiv:cond-mat/0403409), while its gaps are usually too narrow, and its spin splittings have had only one test against measurement (Sakano et al., arXiv:1205.3005)."}, "notes": ["The bands, and so the gap, were made self-consistent with spin–orbit coupling, with no atom moved.", "The crystal has an inversion, which with time reversal keeps every level twofold, so no band's spins are split.", "Coordinates of k are in the reciprocal axes of the conventional cell."], "caution": "The crystal's structure or ground state is in some doubt; see the notes after the results.", "structure": {"cell": {"a": 7.22, "b": 8.796, "c": 9.162, "alpha": 68.99, "beta": 84.75, "gamma": 61.31}, "sites": [["C", "2i", 0.1917, 0.3566, 0.2246], ["C", "2i", 0.2229, 0.1788, 0.3482], ["C", "2i", 0.2315, 0.2585, 0.5949], ["C", "2i", 0.2322, 0.1484, 0.5071], ["C", "2i", 0.2431, 0.0323, 0.3052], ["C", "2i", 0.2453, 0.1387, 0.7743], ["C", "2i", 0.253, 0.9793, 0.6186], ["C", "2i", 0.258, -0.0332, 0.7766], ["C", "2i", 0.2642, 0.867, 0.4137], ["C", "2i", 0.268, 0.8357, 0.5762], ["C", "2i", 0.2731, 0.8097, 0.8974], ["C", "2i", 0.2833, 0.6765, 0.7001], ["C", "2i", 0.2839, 0.6667, 0.8541], ["C", "2i", 0.28, 0.7897, 0.0659], ["H", "2i", 0.0417, 0.4731, 0.2317], ["H", "2i", 0.148, 0.91, 0.0848], ["H", "2i", 0.1912, 0.3497, 0.1081], ["H", "2i", 0.2733, 0.6651, 0.1417], ["H", "2i", 0.2398, 0.055, 0.1808], ["H", "2i", 0.2789, 0.7585, 0.3756], ["H", "2i", 0.2911, 0.5628, 0.6736], ["H", "2i", 0.294, 0.5436, 0.9467], ["H", "2i", 0.3176, 0.3858, 0.241], ["H", "2i", 0.4257, 0.7823, 0.1016], ["O", "2i", 0.2269, 0.4079, 0.5502], ["O", "2i", 0.244, 0.19, 0.8814]], "relaxed_in": "r²SCAN+rVV10", "starting_structure": "a measured one from the Crystallography Open Database"}, "values": {"r²SCAN_gap_without_the_coupling_eV": 1.95, "r²SCAN_gap_with_the_coupling_eV": 1.95, "valence_top_at": "zone-boundary point k = (0, 0.5, 0.5)", "conduction_bottom_at": "zone-boundary point k = (0.5, 0, −0.5)", "valence_spin_splitting_meV": 0, "valence_spin_splitting_coefficient_α_eV_Å": 0, "conduction_spin_splitting_meV": 0, "conduction_spin_splitting_coefficient_α_eV_Å": 0}, "ground_state": {"method": "r²SCAN+rVV10", "program": "dft", "energy_above_hull_meV_per_atom": 193, "magnetic_order": "none"}, "notes_on_the_results": {"notes": ["Without the coupling, neither edge is a threefold level that lies clear of the other bands, so no split-off energy is given.", "The remaining notes are on the crystal's structure and ground state.", "The crystal's relaxation moved far from the starting structure.", "Its volume ends 10% smaller and its cell's c ends 7% shorter than in the measured structure from which it began. The calculation leaves out thermal and zero-point expansion.", "In our tests on crystals of molecules, so narrow a gap in r²SCAN+rVV10 was typically 25 to 40% narrower than HSE06's, which may itself be too narrow."]}, "run_times": {"this_property": ["r²SCAN single point, 2 runs (52 atoms): 17 s (24 k-points) and 39 s (100 k-points) on 16 vCPUs (Intel Xeon).", "r²SCAN single point with band energies, 3 runs (52 atoms, 24 k-points): from 17 s (bands at 74 k-points) to 28 s (bands at 108 k-points) on 16 vCPUs (Intel Xeon), summing to 64 s.", "r²SCAN+SOC single point with band energies (52 atoms, 24 k-points, with a search for the band edges over many further k-points): 25 s on 16 vCPUs (Intel Xeon).", "Together these used 39 vCPU-minutes."]}}